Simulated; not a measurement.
{"formula": "La3AlS6", "space_group": "Cmc2_1", "property": "lattice thermal conductivity", "of": {"temperature_K": 300}, "method": {"name": "the phonons' Boltzmann equation with three-phonon, four-phonon and isotope scattering, and wave-like tunnelling between branches, on forces from r²SCAN+rVV10", "program": "The DFT code, phono3py 4.13 and FourPhonon 1.3, with our own scripts for the force constants", "known_error": "In our test of r²SCAN near 300 K on 44 crystals that are bonded in three dimensions, it lay typically 13% above single crystals' measured values and 50% above polycrystals', and one in ten was off by a factor of 2."}, "notes": ["The crystal is taken as perfectly ordered, and any mixing of its elements on one kind of site, as in a solid solution, would usually lower the conductivity, and greatly if their masses differ widely.", "The conductivity is a mean over directions, for the perfect lattice as it is at 0 K, whether or not that survives to this temperature.", "The force constants were fitted to the forces in 70 randomly displaced supercells, with Born charges found by perturbation theory with r²SCAN.", "The strongest bonds set the cubic forces' share, which says little of a loosely held atom.", "The carriers' medians are weighted by the heat that each mode carries, and that of the free path needn't be the product of the other two. These medians follow whichever modes still carry the heat, so more scattering can raise them.", "Branches are counted from the lowest at each wavevector.", "The phonons' mesh has 270 wavevectors, and a listed mode's share of the heat is that of all its equivalent wavevectors together. The modes nearest Γ also stand for the longer waves that the mesh misses, so their shares, and those of the lowest frequencies, depend on the mesh.", "Tunnelling between branches is in the conductivity, and is left out of the shares of the heat and of the medians.", "An element's sites are numbered in the order in which the structure lists them.", "Wavevectors q are in the reciprocal axes of the conventional cell.", "The remaining notes are on the crystal's structure and ground state.", "The gap in r²SCAN+rVV10 is typically 20 to 30% too narrow, by our tests."], "values": {"conductivity_W_per_m_K": 3.4, "conductivity_by_axis_W_per_m_K": {"a": 3.3, "b": 2.8, "c": 3.9}, "isotopically_pure_conductivity_W_per_m_K": 3.4, "conductivity_in_100_nm_grains_W_per_m_K": 1.8, "conductivity_by_axis_within_one_100_nm_grain_W_per_m_K": {"a": 1.8, "b": 1.6, "c": 2.1}, "frequency_below_which_heat_is_carried_in_100_nm_grains_cm-1": {"50%": 46, "90%": 126}, "percent_of_heat_by_the_lowest_three_branches_in_100_nm_grains": 69, "lattice_thermal_diffusivity_mm2_per_s": 2.3, "isochoric_heat_capacity_MJ_per_m3_K": 1.46, "heat_carriers": {"median_free_path_nm": 83, "median_speed_km_per_s": 2.3, "median_lifetime_ps": 30, "percent_of_heat_capacity_that_carries_half_the_heat": 0.46}, "frequency_below_which_heat_is_carried_cm-1": {"50%": 38, "90%": 87}, "percent_of_heat_by_frequency_cm-1": {"0 to 40": 60, "40 to 60": 23, "60 to 80": 6, "80 to 100": 3, "100 to 120": 2, "120 to 140": 1, "over 140": 4}, "percent_of_heat_by_branch": {"1": 21, "2": 32, "3": 29, "4": 2, "5": 3, "6": 1, "7 to 60": 12}, "modes_that_carry_the_most_heat": [{"branch": 3, "at": "q = (0, 0, 1/9)", "equivalent_wavevectors": 2, "frequency_cm-1": 29, "speed_km_per_s": 5.2, "lifetime_ps": 89, "percent_of_heat": 6.4}, {"branch": 3, "at": "q = (1/5, 0, 0)", "equivalent_wavevectors": 2, "frequency_cm-1": 31, "speed_km_per_s": 5.0, "lifetime_ps": 72, "percent_of_heat": 5.4}, {"branch": 2, "at": "q = (1/5, 0, 1/9)", "equivalent_wavevectors": 4, "frequency_cm-1": 23, "speed_km_per_s": 2.7, "lifetime_ps": 120, "percent_of_heat": 4.6}, {"branch": 2, "at": "q = (0, 1/3, 1/9)", "equivalent_wavevectors": 4, "frequency_cm-1": 27, "speed_km_per_s": 2.6, "lifetime_ps": 77, "percent_of_heat": 3.6}, {"branch": 3, "at": "q = (0, 1/3, 0)", "equivalent_wavevectors": 2, "frequency_cm-1": 38, "speed_km_per_s": 4.5, "lifetime_ps": 38, "percent_of_heat": 3.3}, {"branch": 3, "at": "q = (1/5, 0, 1/9)", "equivalent_wavevectors": 4, "frequency_cm-1": 39, "speed_km_per_s": 4.5, "lifetime_ps": 30, "percent_of_heat": 3.2}, {"branch": 2, "at": "q = (1/5, 1/3, 1/9)", "equivalent_wavevectors": 8, "frequency_cm-1": 30, "speed_km_per_s": 2.5, "lifetime_ps": 45, "percent_of_heat": 3.1}, {"branch": 1, "at": "q = (1/5, 1/3, 1/9)", "equivalent_wavevectors": 8, "frequency_cm-1": 28, "speed_km_per_s": 2.4, "lifetime_ps": 42, "percent_of_heat": 2.6}], "heat_capacity_weighted_anharmonic_linewidth_percent_of_frequency": 1.5, "cubic_forces_at_classical_thermal_displacements_percent_of_harmonic": 18, "four_phonon_percent_of_heat_carrying_phonons_scattering": 4, "tunnelling_percent_of_conductivity": 5}, "structure": {"cell": {"a": 11.137, "b": 13.865, "c": 6.699}, "sites": [["La", "4a", 0, 0.1043, 0], ["La", "8b", 0.1857, 0.3983, 0.07], ["Al", "4a", 0, 0.3037, 0.6166], ["S", "4a", 0, 0.2841, 0.2827], ["S", "4a", 0, 0.4567, 0.744], ["S", "8b", 0.1596, 0.2391, 0.7747], ["S", "8b", 0.1606, 0.0219, 0.2862]], "relaxed_in": "r²SCAN+rVV10", "starting_structure": "a calculated one from the Open Quantum Materials Database"}, "ground_state": {"method": "r²SCAN+rVV10", "program": "dft", "energy_above_hull_meV_per_atom": 18, "magnetic_order": "none"}, "notes_on_the_results": {"notes": ["The conductivity would be 4% higher without four-phonon scattering, and unchanged in the relaxation-time approximation.", "Our own correction for the longest sound waves, which phono3py's mesh samples poorly, gives 18% of the conductivity.", "The grains' walls are taken to scatter every phonon. The conductivity in grains includes 0.17 W/(m K) of tunnelling, which was calculated again with the walls' scattering added to the modes' widths. The values by axis within one grain include tunnelling.", "Tunnelling isn't calculated again for the mean values without four-phonon scattering and with one isotope of each element, but is held at 0.16 W/(m K).", "By the fitted force constants, the lowest optical mode at Γ is 65 cm⁻¹, with 79% of its kinetic energy on La (39% on La2 and 39% on La1) and 18% on S; and the lowest mode of the waves that double the cell, at q = (1/2, 1/2, 0), is 40 cm⁻¹, with 73% of its kinetic energy on La (42% on La2 and 31% on La1) and 24% on S (11% on S4). Under 40 cm⁻¹ the fit can be off by tens of cm⁻¹, and can hide a weak instability. A mode can be low because its atoms are heavy, so these shares needn't show which atom is held most loosely.", "A separate calculation of its harmonic spectrum, by frozen waves, found no imaginary mode at its own wavevectors."]}, "run_times": {"this_property": ["Drawing of randomly displaced supercells: 2 s on 4 vCPUs (Intel Xeon).", "r²SCAN+rVV10 single point, 39 runs: from 21 s (60 atoms, 4 k-points) to 3.0 min (60 atoms, 12 k-points) on 4 vCPUs, summing to 47 min.", "r²SCAN+rVV10 single point, 33 runs: from 9 s (80 atoms, 3 k-points) to 54 s (100 atoms, 9 k-points) on 16 vCPUs, summing to 13 min.", "r²SCAN+rVV10 single point, 2 runs (80 atoms, 4 k-points): 3 s each on one H100 GPU.", "r²SCAN DFPT permittivity and Born charges with their ground state (20 atoms, 32 k-points, further k-points of its own for the field's response): 90 s on 4 vCPUs (Intel Xeon 6975P-C).", "phono3py and FourPhonon, phonon Boltzmann transport with three-phonon scattering and randomly sampled four-phonon processes, after a fit of force constants to given forces (20 atoms, 270 three-phonon q-points): 5.8 min on 16 vCPUs (AMD EPYC).", "Together these used 8.2 vCPU-hours and 7 s of an H100."]}}